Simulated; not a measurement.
{"formula": "Sr3WN4", "space_group": "C2/c", "property": "refractive index and optical absorption", "method": {"name": "r²SCAN by independent particles, moved to HSE06's gap, without excitons, local fields, phonons or spin–orbit coupling", "program": "dft", "known_error": "In our tests on 54 crystals with direct gaps over 1.2 eV, it missed the refractive index measured below the gap by 3% on average, while Abbe numbers were about a quarter too high, and absorption near the edge was often only half the measured."}, "notes": ["If p, d or f levels of W form a band edge, spin–orbit coupling mixes them, which can brighten a weak or forbidden transition, though not one that parity forbids.", "The onsets share the error of HSE06's gap. In our tests on 150 semiconductors to which it gave 1 to 4 eV, HSE06 missed the measured gap by 0.3 eV on average, and was up to about 1 eV too narrow in ionic ones.", "The remaining notes are on the crystal's structure and ground state.", "The gap in r²SCAN is typically 20 to 30% too narrow, by our tests."], "structure": {"cell": {"a": 17.885, "b": 10.337, "c": 9.929, "beta": 98.07}, "sites": [["Sr", "4e", 0, 0.0151, 0.25], ["Sr", "8f", 0.0222, 0.3388, 0.5887], ["Sr", "8f", 0.1534, 0.2342, 0.0999], ["Sr", "8f", 0.1774, 0.1287, 0.4536], ["Sr", "8f", 0.1858, 0.4653, 0.7996], ["W", "4e", 0, 0.3359, 0.25], ["W", "8f", 0.1756, 0.1478, 0.7883], ["N", "8f", 0.0508, 0.2237, 0.378], ["N", "8f", 0.0655, 0.4346, 0.1576], ["N", "8f", 0.0977, 0.2538, 0.836], ["N", "8f", 0.139, 0.0017, 0.692], ["N", "8f", 0.2348, 0.2464, 0.6842], ["N", "8f", 0.2394, 0.0943, 0.9436]], "relaxed_in": "r²SCAN", "starting_structure": "a guess, made by putting other elements into another crystal's structure, and relaxing or resizing it with learned potentials"}, "values": {"refractive_index_at_long_wavelengths": 2.2, "electronic_permittivity": 4.85, "refractive_index_at_589_nm": 2.3, "refractive_index_at_589_nm_by_polarisation": {"along c": 2.29, "perpendicular to the bc plane": 2.29, "along b": 2.32}, "birefringence_at_long_wavelengths": 0.029, "birefringence_at_589_nm": 0.033, "abbe_number": 16, "onset_of_direct_absorption_at_1_per_μm_eV": 3.29, "onset_above_band_gap_eV": 0.24, "onset_of_direct_absorption_at_10_per_μm_eV": 3.94, "direct_absorption_at_589_nm_per_μm": 0, "efficiency_of_an_ideal_solar_cell_0.5_μm_thick_by_direct_absorption_percent": 2.3}, "ground_state": {"method": "r²SCAN", "program": "dft", "energy_above_hull_meV_per_atom": 0, "magnetic_order": "none"}, "notes_on_the_results": {"notes": ["Every transition is moved up by 0.65 eV, which makes the least direct gap 3.06 eV, as in HSE06. That is also its band gap, to within 0.02 eV.", "The transition across r²SCAN's least direct gap, at Γ, is weak: its Kane energy 2|p|²/m is 0.03 eV, as a mean over polarisations. The first transition at that point whose mean Kane energy is 1 eV or more lies 1.51 eV higher.", "The polarisations' onsets lie close together: their spread, from where one reaches 1 per μm to where all do, is 0.06 eV.", "Up to 10 eV, the mean ε₂, smoothed by 0.1 eV, has peaks of 5.6 at 5.0 eV and 5.7 at 7.0 eV.", "Sunlight (AM1.5G) offers 1.6 mA/cm² above the band gap of 3.05 eV, of which a film 500 nm thick on a mirror, with no reflection at its front, absorbs 0.9. With only the radiative loss of a perfect absorber with that gap, a film's efficiency would be 2.3%."]}, "run_times": {"this_property": ["HSE06 single point with band energies (48 atoms, 15 k-points, bands at 5 k-points): 57 s on 32 vCPUs (Intel Xeon).", "r²SCAN single point with independent-particle optics (48 atoms, 24 k-points, 12-point k-mesh for the optics, 488 bands, k·p interpolation between the k-points): 99 s on 16 vCPUs (Intel Xeon).", "r²SCAN single point with independent-particle optics (48 atoms, 24 k-points, 1 k-point for the optics, 195 empty bands): 50 s on 16 vCPUs (Intel Xeon).", "Together these used 70 vCPU-minutes."]}}